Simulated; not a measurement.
{"formula": "Cs2Sn2Se3", "space_group": "P-1", "property": "effective masses", "method": {"name": "r²SCAN+rVV10 without spin–orbit coupling or phonons, as the bare bands' conductivity masses, averaged over each edge's carriers at 300 K", "program": "The DFT code and BoltzTraP2 26.3.1", "known_error": "In our tests against HSE06 with spin–orbit coupling, r²SCAN's mean masses were 8% off for the electrons of 12 semiconductors and 13% off for the holes of nine, which were mostly too light."}, "notes": ["A carrier's mass is the harmonic mean over directions.", "The distance to the next band is the least at one k-point, among the states within 0.1 eV of the edge.", "Spin–orbit coupling on its heavy atoms can change the masses markedly.", "Coordinates of k are in the reciprocal axes of the conventional cell.", "The remaining notes are on the crystal's structure and ground state.", "The gap in r²SCAN+rVV10 is typically 20 to 30% too narrow, by our tests."], "values": {"electron_mass_mₑ": 0.66, "electron_masses_by_direction_mₑ": {"at 19° from the normal to the ab plane": 0.38, "at 21° from b": 0.85, "at 14° from the normal to the bc plane": 1.3}, "electron_density_of_states_mass_mₑ": 1.0, "effective_density_of_conduction_states_at_300_K_per_cm3": 2.6e+19, "conduction_bottom_at": "zone-boundary point k = (0, 0, 0.5)", "distance_to_the_next_conduction_band_eV": 0.48, "hole_mass_mₑ": 0.89, "hole_masses_by_direction_mₑ": {"at 7° from a": 0.42, "at 12° from c": 1.4, "at 5° from the normal to the ac plane": 3.7}, "hole_density_of_states_mass_mₑ": 2.0, "effective_density_of_valence_states_at_300_K_per_cm3": 6.9e+19, "valence_top_at": "near k = (0.42, −0.01, 0.1)", "distance_to_the_next_valence_band_eV": 0.62}, "structure": {"cell": {"a": 6.116, "b": 6.819, "c": 7.186, "alpha": 111.18, "beta": 106.83, "gamma": 87.38}, "sites": [["Cs", "2i", 0.4468, 0.7058, 0.792], ["Sn", "2i", 0.1155, 0.817, 0.2845], ["Se", "1a", 0, 0, 0], ["Se", "2i", 0.2892, 0.1598, 0.6257]], "relaxed_in": "r²SCAN+rVV10", "starting_structure": "a calculated one from the Alexandria database"}, "ground_state": {"method": "r²SCAN+rVV10", "program": "dft", "energy_above_hull_meV_per_atom": 66, "magnetic_order": "none"}, "run_times": {"this_property": ["r²SCAN+rVV10 single point with band energies, 5 runs (7 atoms, 36 k-points): from 9 s (bands at 106 k-points) to 12 s (bands at 320 k-points) on 16 vCPUs (Intel Xeon), summing to 53 s.", "r²SCAN+rVV10 single point with band energies (7 atoms, 36 k-points, bands at 1 k-point): 9 s on 4 vCPUs (Intel Xeon).", "BoltzTraP2, band interpolation and Boltzmann transport (7 atoms, 3 bands, 615 irreducible k-points): 6 s on 4 vCPUs (AMD EPYC).", "Together these used 15 vCPU-minutes."]}}